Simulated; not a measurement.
{"formula": "Sc3Co8Al", "space_group": "R3m", "property": "magnetic moments under pressure", "method": {"name": "r²SCAN, from cells of slightly less and more volume with the shape and atoms relaxed, at 0 K", "program": "dft", "known_error": "In our tests of r²SCAN on three strongly magnetic metals, the net moment's fall with pressure was within 12% of the measured one in two of them, but three times too small in YFe₂, and in 29 crystals whose d ln m/d ln V was 1 or more, another meta-GGA found no magnetic order in half, and typically differed by a factor of two in the rest."}, "notes": ["The remaining notes are on the crystal's structure and ground state.", "r²SCAN puts the magnetic metals Cr, Fe and Co too low in energy beside many of their compounds, so one that has been made can seem unstable, most of all where that element is among its competing phases.", "r²SCAN can give a metal moments that are too large, or that the real one lacks, and can choose the wrong order."], "caution": "Some of these results are doubtful; see the notes after them.", "structure": {"cell": {"a": 4.841, "c": 23.681}, "sites": [["Sc", "3a", 0, 0, 0], ["Sc", "3a", 0, 0, 0.1276], ["Sc", "3a", 0, 0, 0.5061], ["Co", "3a", 0, 0, 0.3138], ["Co", "3a", 0, 0, 0.815], ["Co", "9b", 0.1642, 0.8358, 0.8996], ["Co", "9b", 0.1677, 0.8323, 0.3966], ["Al", "3a", 0, 0, 0.6284]], "relaxed_in": "r²SCAN", "starting_structure": "a calculated one from the Alexandria database"}, "values": {"log_moment_slope_with_log_volume": 1.24, "hydrostatic_bulk_modulus_GPa": 138}, "ground_state": {"method": "r²SCAN", "program": "dft", "energy_above_hull_meV_per_atom": 24, "magnetic_order": "ferromagnetic"}, "notes_on_the_results": {"notes": ["With 2% less and more volume (steps of 0.02 in ln V), and the shape and atoms relaxed, in the same magnetic order, the pressure changes by +2.90 and −2.64 GPa, which is a bulk modulus of 138 GPa. Each 1% of volume changes a by 0.35% and c by 0.30%.", "The integral of the spin density's size, which is 1.36 μB per atom, changes by −2.48% when squeezed and by +2.49% when stretched, so d ln m/d ln V is 1.24. The net moment changes by −0.294 and +0.296 μB per formula unit.", "Its elastic constants didn't settle whether the structure is mechanically stable, and these results are for it with its symmetry kept."]}, "run_times": {"this_property": ["r²SCAN relaxation in a fixed cell, 7 runs (12 atoms, 500 k-points, spin-polarised): from 26 s to 98 s (both of those: 3 steps) on 16 vCPUs, summing to 6.7 min."]}}